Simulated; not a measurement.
{"formula": "CaBeF4", "space_group": "I4_1/amd", "property": "spin–orbit splittings at the band edges", "method": {"name": "r²SCAN with spin–orbit coupling", "program": "dft", "known_error": "In our tests on 11 semiconductors with no atom heavier than tellurium, r²SCAN's split-off energies were typically 5% under the measured ones (in Carrier and Wei, arXiv:cond-mat/0403409), while its gaps are usually too narrow, and its spin splittings have had only one test against measurement (Sakano et al., arXiv:1205.3005)."}, "notes": ["The bands, and so the gap, were made self-consistent with spin–orbit coupling, with no atom moved.", "The crystal has an inversion, which with time reversal keeps every level twofold, so no band's spins are split.", "The remaining notes are on the crystal's structure and ground state.", "The gap of a halide in r²SCAN is typically 25 to 35% too narrow, by our tests."], "values": {"r²SCAN_gap_without_the_coupling_eV": 8.95, "r²SCAN_gap_with_the_coupling_eV": 8.95, "valence_top_at": "Γ", "conduction_bottom_at": "Γ", "valence_spin_splitting_meV": 0, "valence_spin_splitting_coefficient_α_eV_Å": 0, "conduction_spin_splitting_meV": 0, "conduction_spin_splitting_coefficient_α_eV_Å": 0}, "structure": {"origin_choice": 2, "cell": {"a": 6.908, "c": 6.028}, "sites": [["Ca", "4a", 0, 0.75, 0.125], ["Be", "4b", 0, 0.25, 0.375], ["F", "16h", 0, 0.0739, 0.2143]], "relaxed_in": "r²SCAN", "starting_structure": "a calculated one from the Open Quantum Materials Database"}, "ground_state": {"method": "r²SCAN", "program": "dft", "energy_above_hull_meV_per_atom": 0, "magnetic_order": "none"}, "notes_on_the_results": {"notes": ["Without the coupling, neither edge is a threefold level that lies clear of the other bands, so no split-off energy is given."]}, "run_times": {"this_property": ["r²SCAN+SOC single point with band energies (12 atoms, 4×4×4 k-mesh, with a search for the band edges over many further k-points): 5 s on 16 vCPUs (Intel Xeon)."]}}